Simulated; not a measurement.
{"formula": "Cs2PbF6", "space_group": "P-3m1", "property": "effective masses", "method": {"name": "r²SCAN without spin–orbit coupling or phonons, as the bare bands' conductivity masses, averaged over each edge's carriers at 300 K", "program": "The DFT code and BoltzTraP2 26.3.1", "known_error": "We have no test on bands as narrow as its holes', whose masses depend strongly on the functional, and whose real carriers often hop as small polarons, while in our tests the electrons' masses of 12 semiconductors were 8% off HSE06's."}, "notes": ["A carrier's mass is the harmonic mean over directions.", "The distance to the next band is the least at one k-point, among the states within 0.1 eV of the edge.", "Spin–orbit coupling on its heavy atoms can change the masses markedly.", "The remaining notes are on the crystal's structure and ground state.", "The gap of a halide in r²SCAN is typically 25 to 35% too narrow, by our tests."], "caution": "Some of these results are doubtful; see the notes after them.", "values": {"electron_mass_mₑ": 1.2, "electron_masses_by_direction_mₑ": {"in the ab plane": 1.1, "along c": 1.3}, "electron_density_of_states_mass_mₑ": 1.1, "effective_density_of_conduction_states_at_300_K_per_cm3": 3e+19, "conduction_bottom_at": "Γ", "distance_to_the_next_conduction_band_eV": 4.88, "hole_mass_mₑ": 17, "hole_masses_by_direction_mₑ": {"in the ab plane": 19, "along c": 14}, "hole_density_of_states_mass_mₑ": 27, "effective_density_of_valence_states_at_300_K_per_cm3": 3.4e+21, "valence_top_at": "M", "distance_to_the_next_valence_band_eV": 0.0}, "structure": {"cell": {"a": 6.429, "c": 5}, "sites": [["Cs", "2d", "1/3", "2/3", 0.2964], ["Pb", "1a", 0, 0, 0], ["F", "6i", 0.1569, 0.8431, 0.7743]], "relaxed_in": "r²SCAN", "starting_structure": "a calculated one, made by putting other elements into a structure from the Materials Project or the Crystallography Open Database and relaxing it with the learned potential PET-OMat"}, "ground_state": {"method": "r²SCAN", "program": "dft", "energy_above_hull_meV_per_atom": 0, "magnetic_order": "none"}, "notes_on_the_results": {"notes": ["HSE06 puts the valence top at Γ, so the holes' masses may differ from these.", "The remaining notes are on the crystal's structure and ground state.", "Learned potentials relaxed some other structures of this formula and put them higher, and DFT didn't calculate them, so one may still be lower."]}, "run_times": {"this_property": ["r²SCAN single point with band energies, 2 runs (9 atoms, 60 k-points): 12 s (bands at 76 k-points) and 14 s (bands at 51 k-points) on 4 vCPUs (Intel Xeon).", "r²SCAN single point with band energies, 3 runs (9 atoms, 60 k-points): from 4 s (bands at 320 k-points) to 8 s (bands at 242 k-points) on 16 vCPUs, summing to 18 s.", "BoltzTraP2, band interpolation and Boltzmann transport (9 atoms, 11 bands, 329 irreducible k-points): 9 s on 4 vCPUs (Intel Xeon).", "Together these used 7.1 vCPU-minutes."]}}